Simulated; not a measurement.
{"formula": "Li2Pt3B", "space_group": "P4_332", "property": "relaxed structure and ground state", "method": {"name": "r²SCAN+D3", "program": "dft", "in_general": "The crystal is relaxed with density functional theory in a plane-wave PAW code, using r²SCAN+D3, with spin. That is r²SCAN, a meta-GGA functional, with the D3(BJ) correction for dispersion forces. DFT starts from a learned potential's guess (PET-MAD or PET-OMat) where that lies near the starting structure, and from the starting structure too where the guess goes far. A few collinear magnetic orders are tried wherever a moment survives, and the relaxation keeps the starting symmetry unless such an order lowers it. All this is at 0 K, for perfectly ordered crystals, without zero-point energy, spin–orbit coupling or a Hubbard U. D3 adds an attraction between pairs of atoms, whose strength goes by their elements and their numbers of neighbours. It is used with Becke–Johnson damping and without its three-body term. D4 has one, but its pair terms differ too, since they depend on charges and have other fitted numbers. In the binding between layers, chains or molecules, that difference outweighed the triples in about half of 38 crystals that we compared. For some elements the pairs' strength can change abruptly with the number of neighbours, which put steps of up to 75 meV per atom in the energies of their measured crystals as we scaled the cells. Such steps turned up with Cr, Mn, Fe, Co, Ni, Ge, Mo, Tc, Ru, Pd, In, Sn, W, Re, Tl and Pb, though seldom with some of them."}, "structure": {"cell": {"a": 6.75}, "sites": [["Li", "8c", 0.4463, 0.4463, 0.4463], ["Pt", "12d", 0.125, 0.6883, 0.5617], ["B", "4a", 0.125, 0.125, 0.125]], "relaxed_in": "r²SCAN+D3", "starting_structure": "a measured one from the Crystallography Open Database", "before_relaxation": {"space_group": "P4_332", "cell": {"a": 6.755}, "sites": [["Li", "8c", 0.457, 0.457, 0.457], ["Pt", "12d", 0.125, 0.6921, 0.5579], ["B", "4a", 0.125, 0.125, 0.125]]}}, "values": {"volume_Å3_per_atom": 12.81, "density_g_per_cm3": 13.17, "formation_energy_eV_per_atom": -0.609, "band_gap_eV": 0.0, "magnetic_order": "none"}, "measured": ["Measured at an unlisted temperature: a = 6.755 Å (Eibenstein and Jung, Journal of Solid State Chemistry, 1997; COD 1511225). The relaxed volume is 0.2% smaller. In the measured cell, the relaxed fractional coordinates put every atom within 0.13 Å of its measured place. One Pt atom's 2 nearest Li in the measured crystal lie at a mean of 2.63 Å, and in the relaxed one the same atoms lie at a mean of 2.75 Å. Either the calculation or the measurement may be at fault, since published coordinates are often much less sure than the cell."], "notes_on_the_results": {"notes": ["Relaxed Li₂Pt₃B: space group P4_332, 24 atoms in the primitive cell, 12.81 Å³ per atom, 13.17 g/cm³", "Neighbours: Li has 3 Li at 2.57 Å and 9 Pt (3 at 2.75, 3 at 2.79 and 3 at 2.82 Å). Pt has 2 B at 2.15 Å (148° apart), 4 Pt at 2.74 Å and 6 Li (2 at 2.75, 2 at 2.79 and 2 at 2.82 Å). B has 6 Pt at 2.15 Å.", "Formation energy: −0.609 eV per atom, from bcc Li (space group Im-3m), fcc Pt (space group Fm-3m) and α-rhombohedral B (space group R-3m).", "Magnetism: no moments. No lower state came from starting with parallel spins.", "Band gap (r²SCAN+D3): none, so it is a metal. The density of states at the Fermi level, averaged over about 0.1 eV, is 0.31 per eV per atom."]}, "run_times": {"this_calculation": ["r²SCAN+D3 single point, 4 runs (24 atoms): from 7 s (108 k-points, light settings) to 44 s (108 k-points, spin-polarised, light settings) on 4 vCPUs, summing to 89 s.", "r²SCAN+D3 single point (24 atoms, 500 k-points): 14 s on 16 vCPUs (AMD EPYC).", "r²SCAN+D3 relaxation (24 atoms, 128 k-points, 5 steps): 17 s on 16 vCPUs (Intel Xeon).", "r²SCAN+D3 single point with band energies (24 atoms, 128 k-points, bands at 48 k-points): 21 s on 16 vCPUs (Intel Xeon).", "s-dftd3, D3 dispersion energies at several volumes (24 atoms): 1 s on 4 vCPUs (AMD EPYC).", "Together these used 20 vCPU-minutes."]}}